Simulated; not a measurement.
{"formula": "Ba5Pd2", "space_group": "C2/c", "property": "orbital make-up of the electronic states", "method": {"name": "r²SCAN, with Löwdin's projections of the states", "program": "our DFT code", "known_error": "In our tests on 61 crystals, our DFT code and VASP agreed within 0.05 eV on a centre and 1 point on a share nine times in ten, but another choice of orbitals often changes a share by 10 to 60% of itself, and typically moves a centre by 0.1 eV, or by 0.3 for an early metal's d and 0.7 for a metal's p."}, "notes": ["Our DFT code projects the states on free atoms' orbitals, made orthogonal by Löwdin's method, and our own script averages over energy, so counts and shares are approximate.", "A shell's centre is the mean energy of the middle 80% of its filled states, over all its element's atoms, and its marks are the means around their 10% and 90% points. Its count includes its share of the bonds, so a formally empty shell has one too.", "Energies are from the Fermi level, and states are counted down to −12 eV, or −17 for Ba 5p. A shell may have gaps between its marks, so its centre is a mean and needn't be a level. Weight in a distant band can pull a mark far out, and the centre too.", "Densities of states are of both spins, and are converged to about 5%, except beside narrow peaks and in dips. Those at the Fermi level are averaged over about 0.1 eV, so beside a steep edge they take in its tail.", "The rest of the states lies in shells that aren't named, such as most elements' outer s, or in no orbital, as between the atoms. Most metals' empty p shells aren't projected on, so their neighbours' counts and shares take in part of that weight.", "The empty d shell of Ba is projected on for the shares, and not for the counts.", "The d shell of Ba is wide enough to take in part of the neighbours' states, so its weight at the Fermi level can be too high.", "These states are calculated without spin–orbit coupling, which would split Ba 5p."], "structure": {"cell": {"a": 19.011, "b": 7.575, "c": 8.4, "beta": 96.16}, "sites": [["Ba", "4e", 0, 0.0621, 0.25], ["Ba", "8f", 0.0936, 0.4131, 0.9081], ["Ba", "8f", 0.21, 0.07, 0.324], ["Pd", "8f", 0.1118, 0.2087, 0.5834]], "relaxed_in": "r²SCAN", "starting_structure": "a calculated one, made by putting other elements into a structure from the Materials Project or the Crystallography Open Database and relaxing it with the learned potential PET-OMat"}, "values": {"filled_shells": {"Ba 5p": {"electrons_per_atom": 6.0, "centre_eV": -14.45, "lower_mark_eV": -14.7, "upper_mark_eV": -14.2}, "Pd 4d": {"electrons_per_atom": 9.7, "centre_eV": -2.77, "lower_mark_eV": -2.9, "upper_mark_eV": -2.6}}, "states_at_the_fermi_level_per_eV_per_atom": 0.64, "mean_states_per_eV_per_atom_in_ranges_from_the_fermi_level": {"−1.5 to 0 eV": 0.57, "−0.3 to 0 eV": 0.55, "0 to 0.3 eV": 1.05, "0 to 1.5 eV": 1.38}, "shares_at_the_fermi_level_percent": {"Ba 5d": 80, "Pd 4d": 3, "the rest": 17}, "states_at_the_fermi_level_per_eV_per_atom_of_its_element": {"Ba 5d": 0.72, "Pd 4d": 0.062}}, "ground_state": {"method": "r²SCAN", "program": "our DFT code", "energy_above_hull_meV_per_atom": 30, "magnetic_order": "none"}, "notes_on_the_results": {"notes": ["Within 1.5 eV of the Fermi level the density of states, per eV and atom and averaged over about 0.1 eV, is highest (1.69) at +1.20 eV. Unaveraged, it is under 0.002, as in a gap or a very light band, from about −1.58 to −1.28 eV."]}, "run_times": {"this_property": ["Our DFT code, r²SCAN single point with density of states, 2 runs (14 atoms, 5×5×5 k-mesh, 800-point k-mesh for the density of states): 99 s to 1.8 min each on 16 vCPUs (AMD EPYC).", "Of these, the runs added for the analysis of the shells (methods run: r²SCAN) used 29 vCPU-minutes.", "Of these, the runs added for the analysis of the Fermi level (methods run: r²SCAN) used 26 vCPU-minutes.", "A calculation may also rest on runs that weren't added for it."]}}